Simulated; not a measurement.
{"formula": "YWO4", "space_group": "C2", "property": "Bader charges", "method": {"name": "r²SCAN+U (U = 3 eV on W), with Bader's analysis of the density", "program": "our DFT code", "known_error": "In our tests on over 100 crystals, our DFT code's and VASP's mean charges of an element differed by 0.01 e in the median, and by about 0.3 e at most, in perchlorates, where our DFT code's match a calculation with all the electrons."}, "notes": ["Sites are numbered by element in the order of the structure's list, and are given only where an element's atoms differ by 0.05 e or more.", "A Bader charge is not an oxidation state: in a salt it's usually smaller, and in an alloy it also counts how the atoms share the space.", "Our own script averages the atoms' charges, and gives any maximum of the density on a bond between two like atoms of a non-metal or metalloid to those atoms.", "The values leave out spin–orbit coupling.", "The remaining notes are on the crystal's structure and ground state.", "The gap in r²SCAN+U may be too narrow, but a U on Mo or W can also open a gap in a crystal that is really a metal.", "The magnetic orders were compared without spin–orbit coupling, which is strong on W, and can change which is lowest.", "r²SCAN+U can choose the wrong magnetic order, or give one to a crystal that really has none."], "caution": "The crystal's structure or ground state is in some doubt; see the notes after the results.", "values": {"mean_charges_e": {"Y": 2.29, "W": 2.8, "O": -1.27}, "charges_of_unlike_sites_e": {"W1": 2.45, "W2": 3.15, "O1": -1.19, "O2": -1.31, "O3": -1.26, "O4": -1.33}, "mean_basin_volumes_Å3": {"Y": 12.0, "W": 10.5, "O": 12.7}}, "structure": {"cell": {"a": 6.908, "b": 10.954, "c": 5.079, "beta": 130.28}, "sites": [["Y", "2a", 0, 0, 0], ["Y", "2b", 0, 0.2693, 0.5], ["W", "2a", 0, 0.5343, 0], ["W", "2b", 0, 0.7272, 0.5], ["O", "4c", 0.147, 0.8394, 0.417], ["O", "4c", 0.1556, 0.4195, 0.8922], ["O", "4c", 0.235, 0.6654, 0.9513], ["O", "4c", 0.2421, 0.6066, 0.4748]], "relaxed_in": "r²SCAN+U (U = 3 eV on W)", "starting_structure": "a calculated one from the Alexandria database"}, "ground_state": {"method": "r²SCAN+U", "program": "our DFT code", "energy_above_hull_meV_per_atom": 46, "magnetic_order": "antiferromagnetic"}, "notes_on_the_results": {"notes": ["The remaining notes are on the crystal's structure and ground state.", "Another structure of this formula, one built by analogy in space group P2/c, lies 42 meV per atom below the crystal."]}, "run_times": {"this_property": ["Our DFT code, r²SCAN+U single point with Bader charges (24 atoms, 144 k-points, spin-polarised): 39 s on 16 vCPUs (AMD EPYC)."]}}